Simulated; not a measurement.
{"formula": "K2ZrF6", "space_group": "C2/c", "property": "orbital make-up of the electronic states", "method": {"name": "r²SCAN, with Löwdin's projections of the states", "program": "our DFT code", "known_error": "In our tests on 61 crystals, our DFT code and VASP agreed within 0.05 eV on a centre and 1 point on a share nine times in ten, but another choice of orbitals often changes a share by 10 to 60% of itself, and typically moves a centre by 0.1 eV, or by 0.3 for an early metal's d and 0.7 for a metal's p."}, "notes": ["Our DFT code projects the states on free atoms' orbitals, made orthogonal by Löwdin's method, and our own script averages over energy, so counts and shares are approximate.", "A shell's centre is the mean energy of the middle 80% of its filled states, over all its element's atoms, and its marks are the means around their 10% and 90% points. Its count includes its share of the bonds, so a formally empty shell has one too.", "What a shell has below the lowest energy that is counted, as in the 2s bands of N, O and F, is left out, so its count can be short.", "Energies are from the valence-band top, and states are counted down to −12 eV, or −17 for K 3p. A shell may have gaps between its marks, so its centre is a mean and needn't be a level. Weight in a distant band can pull a mark far out, and the centre too.", "The shares of the highest filled and the lowest empty state are means over any states that are degenerate with them. Those within 0.3 eV can differ, since a flatter band nearby can outweigh that state.", "The rest of the states lies in shells that aren't named, such as most elements' outer s, or in no orbital, as between the atoms. Most metals' empty p shells aren't projected on, so their neighbours' counts and shares take in part of that weight.", "The remaining notes are on the crystal's structure and ground state.", "The gap of a halide in r²SCAN is typically 25 to 35% too narrow, by our tests."], "values": {"filled_shells": {"K 3p": {"electrons_per_atom": 6.0, "centre_eV": -9.45, "lower_mark_eV": -9.7, "upper_mark_eV": -9.3}, "Zr 4d": {"electrons_per_atom": 1.5, "centre_eV": -2.9, "lower_mark_eV": -3.7, "upper_mark_eV": -1.6}, "F 2p": {"electrons_per_atom": 5.6, "centre_eV": -1.54, "lower_mark_eV": -3.2, "upper_mark_eV": -0.4}}, "shares_within_0.3_eV_of_the_valence_band_top_percent": {"F 2p": 99, "the rest": 1}, "shares_within_0.3_eV_of_the_conduction_band_bottom_percent": {"Zr 4d": 85, "F 2p": 11, "the rest": 4}, "shares_of_the_highest_filled_state_percent": {"F 2p": 99, "the rest": 1}, "shares_of_the_lowest_empty_state_percent": {"Zr 4d": 86, "F 2p": 9, "the rest": 5}}, "structure": {"cell": {"a": 6.554, "b": 11.377, "c": 6.937, "beta": 90.96}, "sites": [["K", "8f", 0.0235, 0.157, 0.0031], ["Zr", "4e", 0, 0.4529, 0.25], ["F", "8f", 0.039, 0.4004, 0.9546], ["F", "8f", 0.1909, 0.307, 0.2796], ["F", "8f", 0.209, 0.015, 0.2851]], "relaxed_in": "r²SCAN", "starting_structure": "a measured one from the Crystallography Open Database"}, "ground_state": {"method": "r²SCAN", "program": "our DFT code", "energy_above_hull_meV_per_atom": 0, "magnetic_order": "none"}, "notes_on_the_results": {"notes": ["The highest energy at which K 3p holds most of the states is −9.17 eV, and the next band begins 5.25 eV above that."]}, "run_times": {"this_property": ["Our DFT code, r²SCAN single point with density of states (18 atoms, 100 k-points, 800-point k-mesh for the density of states): 32 s on 16 vCPUs (AMD EPYC)."]}}